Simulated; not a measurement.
{"formula": "Ra2Cd2P3", "space_group": "C2/m", "property": "relaxed structure and formation energy", "method": {"name": "r²SCAN+rVV10", "program": "dft", "known_error": "On compounds with a large volume per atom in our tests, it missed measured formation enthalpies by 0.06 eV per atom and volumes by 1.7% on average."}, "notes": ["A learned potential took the relaxation's first steps, and DFT finished it. No distortion of lower symmetry was looked for, except any that an order of spins or orbitals brings, so the crystal may be unstable against one.", "The values with spin–orbit coupling rest on a further run, with no atom moved. All the others leave it out.", "The hull is built from a list of measured and predicted phases of these elements, in the same method. Most of those were relaxed by a learned potential and then loosely by DFT, which in a few left the potential's cell as it was.", "A label such as Ra1 counts that element's sites, in the structure's order.", "The formation energy is relative to bcc Ra, hcp Cd and black P (measured enthalpies usually start from red P or else from white P, which lies higher).", "Our list of phases has no other structure of this formula, so none was compared.", "Nearly all the compounds of Ra from which the hull is built are copies of like elements' compounds, so a missing competing phase is likelier than usual.", "Radium has no stable isotope, so this crystal is radioactive."], "caution": "Some of these results are doubtful; see the notes after them.", "structure": {"cell": {"a": 17.337, "b": 4.493, "c": 12.662, "beta": 126.8}, "sites": [["Ra", "4i", 0.1115, 0, 0.4555], ["Ra", "4i", 0.2276, 0, 0.8292], ["Cd", "4i", 0.0892, 0, 0.1475], ["Cd", "4i", 0.4607, 0, 0.1821], ["P", "4i", 0.1102, 0, 0.9566], ["P", "4i", 0.3539, 0, 0.7114], ["P", "4i", 0.4372, 0, 0.3911]], "relaxed_in": "r²SCAN+rVV10", "before_relaxation": {"source": "a guess, made by putting other elements into another crystal's structure, with its cell estimated from like compounds, by learned potentials and a fit to DFT's volumes", "space_group": "C2/m", "cell": {"a": 17.615, "b": 4.541, "c": 12.809, "beta": 127}, "sites": [["Ra", "4i", 0.115, 0, 0.4604], ["Ra", "4i", 0.2242, 0, 0.8267], ["Cd", "4i", 0.0908, 0, 0.1471], ["Cd", "4i", 0.463, 0, 0.1812], ["P", "4i", 0.1013, 0, 0.9496], ["P", "4i", 0.3544, 0, 0.7166], ["P", "4i", 0.4424, 0, 0.3926]]}}, "values": {"formation_energy_eV_per_atom": -0.811, "energy_above_hull_meV_per_atom": 3, "cohesive_energy_eV_per_atom": 3.19, "band_gap_eV": 0.4, "gap_is_direct": false, "least_direct_gap_eV": 0.45, "density_g_per_cm3": 6.48, "volume_Å3_per_atom": 28.2, "magnetic_order": "none", "formation_energy_with_spin_orbit_eV_per_atom": -0.812, "band_gap_with_spin_orbit_eV": 0.4, "least_direct_gap_with_spin_orbit_eV": 0.45, "dimensions_of_bonding": 3, "is_polar": false, "nearest_neighbours_Å": {"P–P": 2.27, "Cd–P": 2.64, "Ra–P": 3.27}, "neighbours": {"Ra1": "7 P at 3.37 to 3.45 Å", "Ra2": "6 P at 3.27 to 3.38 Å [RaP₆ octahedron, angles 83 to 96°]", "Cd1": "4 P (1 at 2.65, 2 at 2.66 and 1 at 2.87 Å) and 1 Cd at 3.11 Å [CdP₄ tetrahedron, angles 100 to 115°]", "Cd2": "4 P (1 at 2.64, 2 at 2.66 and 1 at 2.91 Å) [CdP₄ tetrahedron, uneven bonds, angles 106 to 115°]", "P1": "4 Cd (1 at 2.65, 2 at 2.66 and 1 at 2.87 Å) and 3 Ra (1 at 3.27 and 2 at 3.34 Å)", "P2": "3 Cd (1 at 2.64 and 2 at 2.66 Å) and 4 Ra (1 at 3.31, 2 at 3.37 and 1 at 3.44 Å)", "P3": "1 P at 2.27 Å, 1 Cd at 2.91 Å (P–P–Cd 123°) and 6 Ra (2 at 3.38, 2 at 3.39 and 2 at 3.45 Å)"}, "shortest_distances_of_other_pairs_Å": {"Ra–Cd": 3.61, "Ra–Ra": 3.88}, "lowest_mixture_of_other_formulas": [{"formula": "Ra3Cd2P4", "space_group": "C2/m", "share_of_atoms": 0.643, "formation_energy_eV_per_atom": -0.887, "structure_is_by_analogy": true}, {"formula": "RaCd2P2", "space_group": "P-3m1", "share_of_atoms": 0.357, "formation_energy_eV_per_atom": -0.681, "structure_is_by_analogy": true}], "energy_above_that_mixture_meV_per_atom": 3}, "notes_on_the_results": {"notes": ["With a gap as narrow as this crystal's, r²SCAN+rVV10 can put the wrong valley lowest, as it does in Ge.", "Through its 7 P, Ra1 shares faces with 4 Ra, edges with 5 Ra and 3 Cd, and corners with 6 Ra and 7 Cd. Through its 6 P, Ra2 shares a face with 1 Ra, edges with 5 Ra and 5 Cd, and corners with 6 Ra (Ra–P–Ra 122 to 145°) and 7 Cd. Through its 4 P, Cd1 shares edges with 3 Ra and 3 Cd, and corners with 8 Ra and 4 Cd (Cd–P–Cd 110 to 115°). Through its 4 P, Cd2 shares edges with 5 Ra and 2 Cd, and corners with 6 Ra and 4 Cd (Cd–P–Cd 110 to 115°).", "The relaxed crystal is itself among the listed phases, one built by analogy with a form of Ba₂Cd₂As₃.", "No moments survive from a start with parallel spins.", "The band gap is indirect, from the zone-boundary point k = (1, 0, 0) to a point near k = (0.08, 0, 0.28). The least direct gap lies at the zone-boundary point k = (1, 0, 0). Here k is in the reciprocal axes of the conventional cell.", "In r²SCAN+rVV10, a gap as narrow as this crystal's is often half the real one, or less."]}, "run_times": {"relaxation_and_ground_state": ["The learned potential PET-MAD, first guess at the structure, which DFT may not use (14 atoms): 11 s on 4 vCPUs (Intel Xeon).", "r²SCAN+rVV10 single point, 2 runs (14 atoms): 42 s (36 k-points) and 2.6 min (24 k-points, spin-polarised) on 4 vCPUs (Intel Xeon).", "r²SCAN+rVV10 single point, 2 runs (14 atoms): 22 s (108 k-points) and 36 s (160 k-points) on 16 vCPUs (Intel Xeon).", "r²SCAN+rVV10 relaxation (14 atoms, 54 k-points, 10 steps): 3.4 min on 16 vCPUs (Intel Xeon).", "r²SCAN+rVV10 single point with band energies, 4 runs (14 atoms, 81 k-points): from 31 s (bands at 20 k-points) to 49 s (bands at 31 k-points) on 16 vCPUs (Intel Xeon), summing to 2.6 min.", "r²SCAN+rVV10+SOC single point with band energies (14 atoms, 36 k-points, bands at 11 k-points): 2.5 min on 16 vCPUs (Intel Xeon).", "Together these used 2.7 vCPU-hours."]}}